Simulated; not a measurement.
{"what": "The passage of one W atom through monolayer 1H-MoS₂ with no defect, at 2% biaxial tension.", "series": ["Metals through monolayer 1H-MoS₂ with no defect, at 2% biaxial tension (the metal changes)", "W through monolayer 1H-MoS₂ with no defect, under biaxial tension (the strain changes)"], "method": "Plane-wave PAW DFT in our DFT code, with a smooth cutoff about 450 eV, Gaussian smearing of 0.01 eV, a dipole correction and a search for lower electronic states at each minimum and top. Structures, and every value that names no other method, are from r²SCAN+rVV10 on Γ alone, at its own lattice constant. The values of HSE06+rVV10, rev-vdW-DF2, RPBE are single points at those structures, and not their own minima or saddles. HSE06's rVV10 has our DFT code's own fitted damping. RPBE has no dispersion. Each value under energies includes the change that r²SCAN+rVV10 gave on a Γ-centred 3×3 k-mesh. The periodic cell is neutral, with one guest, and the sheet free-standing, with no substrate, metal film or field. Energies are static, with no zero-point or thermal terms, and with collinear spin and no spin–orbit coupling.", "search": "The learned potential PET-MAD-S 1.6 proposed the structures: it dropped the atom on up to ten spots of each face (or of one, where they're alike) and put it at 16 random places in the sheet, all within 2.5 Å of the cell's middle, and relaxed 9 ways through, of which 2 had their minima relaxed in DFT. The minima and tops given here were then relaxed in r²SCAN+rVV10, with every atom free and the cell fixed, the tops by a climbing elastic band. The atom was also dropped on any of the usual sites that those lacked in r²SCAN+rVV10 itself. The path is the lowest over all those hops, which may be joined through copies by symmetry. Hops that looked far lower than the highest weren't climbed. No path was tried on which the atom stays behind in place of one of the sheet's, so a lower route may exist.", "lab_check": "The barriers are unchecked, as we found no measured one for a metal's passage through a known opening. Against related measurements, mostly on supported sheets or bulk crystals, r²SCAN+rVV10 missed two of our marks. Taking a top under the free atom's energy plus 0.3 eV as passable, it gave 4 of 5 reported outcomes (3 of them inferred with DFT's help), but not the only one that was blocked, Au at bilayer silica. For K on graphene it gave a binding 46% (0.46 eV) stronger, and a height just over 7% lower, than those on graphite, against marks of 25% and 7%. It met our marks on 6 bond lengths in graphene's holes (1.2% off on average; 4 are EXAFS fits of N-doped carbon powders) and on adatoms' sites and magnetism (5 of 6 right, but not Co's site).", "known_errors": "The search can miss a lower path or minimum. A second one, with other random starts and twice the effort, moved 5 of 58 random cases' barriers by over 0.1 eV: one down by 0.4 eV (53%), and four up by 8 to 14%. Another learned potential led DFT to a barrier over 0.1 eV lower in 2 of 27 (by 4 to 5%), and to such a deeper minimum in 1 of 28 (by 7% of its binding). Cells about twice as large moved 10 barriers by 0.05 eV on average (1.5% of their mean, but 45% of the smallest), and their binding energies by up to 7%, though the cases that depend most on the k-mesh weren't among them. In 4 cases VASP, on the same structures, differed by up to 0.02 eV in the barrier (at most 8%) and up to 0.13 eV in the binding energy (29% of that one).", "definitions": "A minimum counts if the guest has pulled none of the sheet's atoms from its place, or else only where no other was found. A landing is the lowest such one that an atom dropped from that side relaxed into, which can lie within the sheet, or at which the proposed paths stopped at over 2.1 Å from the middle on that side, if the way from there has the same top. A barrier is the path's top over that landing, so it leaves out the energy to get away again afterwards. The binding energy is the free atom's and the empty sheet's, less that of the deepest minimum that counts, which needn't lie on the path. A height is over the sheet's middle plane, as that lies about the atom. The solid metal is bcc W.", "empty_sheet": {"cell": "Mo27S54", "unstrained_lattice_constant_A": 3.172, "faces_are_alike": true, "widest_straight_channel_radius_to_the_nuclei_A": 1.87, "cell_moment_muB": {"r²SCAN+rVV10": 0.0, "HSE06+rVV10": 0.0, "rev-vdW-DF2": 0.0, "RPBE": 0.0}, "highest_filled_and_lowest_empty_level_from_the_upper_vacuum_eV": {"r²SCAN+rVV10": [-6.02, -4.72], "HSE06+rVV10": [-6.33, -4.63]}}, "free_atom_moment_muB": {"r²SCAN+rVV10": 6.0, "HSE06+rVV10": 6.0, "rev-vdW-DF2": 6.0, "RPBE": 6.0}, "energies": {"barrier_from_above_eV": {"r²SCAN+rVV10": 2.01, "HSE06+rVV10": 1.92, "rev-vdW-DF2": 1.87, "RPBE": 1.93}, "binding_energy_eV": {"r²SCAN+rVV10": 4.19, "HSE06+rVV10": 4.31, "rev-vdW-DF2": 4.64, "RPBE": 3.46}, "top_over_the_free_atom_eV": {"r²SCAN+rVV10": -2.19, "HSE06+rVV10": -2.39, "rev-vdW-DF2": -2.77, "RPBE": -1.53}, "deepest_minimum_over_the_solid_metal_eV": {"r²SCAN+rVV10": 4.17}, "top_over_the_solid_metal_eV": {"r²SCAN+rVV10": 6.17}}, "rates": {"about": "log₁₀ of the passages a second of an atom at the upper landing, by Arrhenius's law with an assumed, and not calculated, attempt frequency of 10¹³ per second. It leaves out getting away on the far side, and the atom's leaving by easier ways.", "at_100_C": {"r²SCAN+rVV10": -14.1, "HSE06+rVV10": -12.9, "rev-vdW-DF2": -12.3, "RPBE": -13.1, "spread_in_decades": 1.9}, "at_400_C": {"r²SCAN+rVV10": -2.0, "HSE06+rVV10": -1.4, "rev-vdW-DF2": -1.0, "RPBE": -1.4, "spread_in_decades": 1.0}}, "top_of_the_path": {"nearest_neighbours_A": {"S": [2.29, 2.33, 2.44, 2.67, 2.82], "Mo": [2.38, 2.8, 2.82]}, "guest_hirshfeld_moment_muB": 0.0, "guest_bader_charge_e": 1.17, "sheet_bonds_opened": ["Mo–S from 2.42 to 4.12 Å", "Mo–S from 2.42 to 3.51 Å"], "largest_move_of_a_sheet_atom_A": 1.13, "cell_moment_muB": {"r²SCAN+rVV10": 0.0, "HSE06+rVV10": 0.0, "rev-vdW-DF2": 0.0, "RPBE": 0.0}, "highest_filled_and_lowest_empty_level_from_the_upper_vacuum_eV": {"r²SCAN+rVV10": [-5.45, -5.13], "HSE06+rVV10": [-5.82, -5.0]}, "energy_of_bending_the_sheet_alone_eV": 6.87}, "lower_minimum_with_an_atom_of_the_sheet_out_of_its_place": {"under_the_deepest_that_counts_eV": 0.08, "from_the_axis_A": 1.07, "nearest_neighbours_A": {"S": [2.13, 2.48, 2.48], "Mo": [2.6, 2.6, 3.09]}, "sheet_bonds_opened": ["Mo–S from 2.42 to 3.84 Å", "Mo–S from 2.42 to 4.33 Å", "Mo–S from 2.42 to 4.33 Å"]}, "structures": {"about": "Cartesian positions in Å, from r²SCAN+rVV10, of the guest and of 24 of the sheet's atoms about its way.", "cell": [[14.561, 8.407, 0.0], [-14.561, 8.407, 0.0], [0.0, 0.0, 17.0]], "empty": ["Mo 3.24 1.87 0.00", "Mo 0.00 1.87 0.00", "S 1.62 0.93 1.54", "S 1.62 0.93 -1.54", "S 0.00 3.74 1.54", "S 0.00 3.74 -1.54", "Mo -3.24 -3.74 0.00", "S -1.62 -4.67 1.54", "S -1.62 -4.67 -1.54", "Mo 0.00 -3.74 0.00", "Mo -1.62 -0.93 0.00", "S 0.00 -1.87 1.54", "S 0.00 -1.87 -1.54", "Mo 1.62 -0.93 0.00", "S 3.24 -1.87 1.54", "S 3.24 -1.87 -1.54", "Mo -4.85 -0.93 0.00", "S -3.24 -1.87 1.54", "S -3.24 -1.87 -1.54", "S -4.85 0.93 1.54", "S -4.85 0.93 -1.54", "Mo -3.24 1.87 0.00", "S -1.62 0.93 1.54", "S -1.62 0.93 -1.54"], "top_of_the_path": ["W -0.85 -0.45 1.06", "Mo 3.17 1.83 0.11", "Mo -0.10 2.09 0.08", "S 1.41 0.84 1.64", "S 1.53 0.85 -1.35", "S 0.02 3.93 1.58", "S 0.04 3.88 -1.53", "Mo -3.21 -3.86 -0.05", "S -1.65 -4.75 1.58", "S -1.55 -4.75 -1.52", "Mo 0.03 -3.92 0.10", "Mo -2.09 -0.56 -0.96", "S 0.34 -2.26 1.91", "S -0.07 -1.86 -1.25", "Mo 1.73 -1.12 0.20", "S 3.38 -2.00 1.65", "S 3.24 -1.92 -1.48", "Mo -4.88 -1.03 -0.19", "S -2.94 -1.71 1.15", "S -3.47 -2.21 -1.87", "S -4.81 0.88 1.40", "S -4.78 0.96 -1.60", "Mo -3.23 2.08 -0.04", "S -1.71 1.53 1.83", "S -1.62 1.49 -1.78"]}, "run_times": ["relaxation with r²SCAN+rVV10 in our DFT code (3 atoms): 6 s on 8 vCPUs (AMD EPYC).", "starting structures, relaxed by the learned potential PET-MAD-S 1.6 (81 atoms): 57 s on 4 vCPUs (AMD EPYC).", "r²SCAN+rVV10 relaxations in our DFT code, with searches for lower electronic states, 14 runs (81 to 82 atoms): 134 to 945 s each on 16 vCPUs (AMD EPYC, Intel Xeon).", "a search for resting places and paths, by the learned potential PET-MAD-S 1.6 (82 atoms): 1,897 s on 8 vCPUs (Intel Xeon).", "r²SCAN+rVV10 climbing elastic band in our DFT code, with a search for lower electronic states at its top, 12 runs (82 atoms): 437 to 2,087 s each on 16 vCPUs (AMD EPYC, Intel Xeon).", "single points in our DFT code, with searches for lower electronic states, by r²SCAN+rVV10, rev-vdW-DF2, RPBE, 4 runs (1 to 82 atoms): 36 to 2,137 s each on 16 vCPUs (AMD EPYC, Intel Xeon).", "HSE06+rVV10 single point in our DFT code, started from r²SCAN+rVV10's, with searches for lower electronic states, 2 runs (82 atoms): 1,653 to 2,686 s each on 16 vCPUs (AMD EPYC).", "single points in our DFT code, with searches for lower electronic states, by r²SCAN+rVV10 (81 atoms): 756 s on 16 vCPUs (Intel Xeon).", "HSE06+rVV10 single point in our DFT code, started from r²SCAN+rVV10's, with searches for lower electronic states, 2 runs (1 to 81 atoms): 16 to 37 s each on one H200.", "r²SCAN+rVV10 relaxation of the solid metal in our DFT code (1 atoms): 9 s on 8 vCPUs (AMD EPYC)."]}